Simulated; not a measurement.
{"formula": "YCr2O6", "space_group": "P-31m", "property": "magnetic moments under pressure", "method": {"name": "r²SCAN+U (U = 1 eV on Cr), from cells of slightly less and more volume with the shape and atoms relaxed, at 0 K", "program": "dft", "known_error": "In our tests of r²SCAN on three strongly magnetic metals, the net moment's fall with pressure was within 12% of the measured one in two of them, but three times too small in YFe₂, and in 29 crystals whose d ln m/d ln V was 1 or more, another meta-GGA found no magnetic order in half, and typically differed by a factor of two in the rest."}, "notes": ["The remaining notes are on the crystal's structure and ground state.", "r²SCAN+U can choose the wrong magnetic order, or give one to a crystal that really has none."], "caution": "Some of these results are doubtful; see the notes after them.", "values": {"log_moment_slope_with_log_volume": 0.73, "hydrostatic_bulk_modulus_GPa": 162}, "structure": {"cell": {"a": 4.946, "c": 4.793}, "sites": [["Y", "1a", 0, 0, 0], ["Cr", "2d", "1/3", "2/3", 0.5], ["O", "6k", 0.3721, 0, 0.2838]], "relaxed_in": "r²SCAN+U (U = 1 eV on Cr)", "starting_structure": "a calculated one from the Open Quantum Materials Database"}, "ground_state": {"method": "r²SCAN+U", "program": "dft", "energy_above_hull_meV_per_atom": 102, "magnetic_order": "ferromagnetic"}, "notes_on_the_results": {"notes": ["With 2% less and more volume (steps of 0.02 in ln V), and the shape and atoms relaxed, in the same magnetic order, the pressure changes by +3.38 and −3.11 GPa, which is a bulk modulus of 162 GPa. Each 1% of volume changes a by 0.21% and c by 0.58%.", "The integral of the spin density's size, which is 0.54 μB per atom, changes by −1.44% when squeezed and by +1.50% when stretched, so d ln m/d ln V is 0.73. The net moment doesn't change.", "Its elastic constants didn't settle whether the structure is mechanically stable, and these results are for it with its symmetry kept.", "The remaining notes are on the crystal's structure and ground state.", "The Cr ions lie on a symmetry axis and, by a rough count from the net moment, may have their d level partly filled, and no run started from a Jahn–Teller distortion that alternates from ion to ion. So r²SCAN+U could have missed a gap that needs such a distortion, or an order of the orbitals or charges.", "The crystal comes out as a metal with its U, which suits insulators: a U favours moments, and an order of charges or orbitals that would open a gap can be missed."]}, "run_times": {"this_property": ["r²SCAN+U relaxation in a fixed cell, 5 runs (9 atoms, 1,100 k-points, spin-polarised): from 6 s (1 step) to 42 s (2 steps) on 16 vCPUs, summing to 1.9 min."]}}